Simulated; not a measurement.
{"formula": "YPtZn2Ga", "space_group": "Imm2", "property": "orbital make-up of the electronic states", "method": {"name": "r²SCAN, with Löwdin's projections of the states", "program": "our DFT code", "known_error": "In our tests on 61 crystals, our DFT code and VASP agreed within 0.05 eV on a centre and 1 point on a share nine times in ten, but another choice of orbitals often changes a share by 10 to 60% of itself, and typically moves a centre by 0.1 eV, or by 0.3 for an early metal's d and 0.7 for a metal's p."}, "notes": ["Our DFT code projects the states on free atoms' orbitals, made orthogonal by Löwdin's method, and our own script averages over energy, so counts and shares are approximate.", "A shell's centre is the mean energy of the middle 80% of its filled states, over all its element's atoms, and its marks are the means around their 10% and 90% points. Its count includes its share of the bonds, so a formally empty shell has one too.", "In our tests against measurement (in arXiv:1505.05245 and arXiv:2007.11150), r²SCAN put the d states of Zn and Cd 1.6 to 3.2 eV too high.", "Energies are from the Fermi level, and states are counted down to −12 eV, or −17 for Y 4d, Zn 3d, Ga 4s and Ga 4p. A shell may have gaps between its marks, so its centre is a mean and needn't be a level. Weight in a distant band can pull a mark far out, and the centre too.", "Densities of states are of both spins, and are converged to about 5%, except beside narrow peaks and in dips. Those at the Fermi level are averaged over about 0.1 eV, so beside a steep edge they take in its tail.", "The rest of the states lies in shells that aren't named, such as most elements' outer s, or in no orbital, as between the atoms. Most metals' empty p shells aren't projected on, so their neighbours' counts and shares take in part of that weight.", "The d shell of Y is wide enough to take in part of the neighbours' states, so its weight in the filled states and at the Fermi level can be too high.", "These states are calculated without spin–orbit coupling, which would split Pt 5d."], "structure": {"cell": {"a": 3.877, "b": 4.076, "c": 11.465}, "sites": [["Y", "2a", 0, 0, 0], ["Pt", "2a", 0, 0, 0.3968], ["Zn", "2a", 0, 0, 0.6141], ["Zn", "2b", 0, 0.5, 0.2555], ["Ga", "2b", 0, 0.5, 0.7502]], "relaxed_in": "r²SCAN", "starting_structure": "a calculated one from the Alexandria database"}, "values": {"filled_shells": {"Y 4d": {"electrons_per_atom": 2.2, "centre_eV": -2.61, "lower_mark_eV": -6.3, "upper_mark_eV": -0.3}, "Pt 5d": {"electrons_per_atom": 9.1, "centre_eV": -3.59, "lower_mark_eV": -5.2, "upper_mark_eV": -2.1}, "Zn 3d": {"electrons_per_atom": 9.9, "centre_eV": -7.56, "lower_mark_eV": -7.9, "upper_mark_eV": -7.1}, "Ga 4s": {"electrons_per_atom": 1.4, "centre_eV": -6.73, "lower_mark_eV": -9.5, "upper_mark_eV": -1.8}, "Ga 4p": {"electrons_per_atom": 2.9, "centre_eV": -3.38, "lower_mark_eV": -7.3, "upper_mark_eV": -0.5}}, "states_at_the_fermi_level_per_eV_per_atom": 0.46, "mean_states_per_eV_per_atom_in_ranges_from_the_fermi_level": {"−1.5 to 0 eV": 0.42, "−0.3 to 0 eV": 0.45, "0 to 0.3 eV": 0.48, "0 to 1.5 eV": 0.39}, "shares_at_the_fermi_level_percent": {"Y 4d": 32, "Ga 4p": 25, "Pt 5d": 12, "Ga 4s": 2, "Zn 3d": 1, "the rest": 27}, "states_at_the_fermi_level_per_eV_per_atom_of_its_element": {"Y 4d": 0.75, "Pt 5d": 0.27, "Zn 3d": 0.013, "Ga 4s": 0.053, "Ga 4p": 0.59}}, "ground_state": {"method": "r²SCAN", "program": "our DFT code", "energy_above_hull_meV_per_atom": 77, "magnetic_order": "none"}, "notes_on_the_results": {"notes": ["Within 1.5 eV of the Fermi level the density of states, per eV and atom and averaged over about 0.1 eV, is highest (0.48) at +0.15 eV. Within 1.5 eV of the Fermi level it is lowest (0.19) at the upper end of that range."]}, "run_times": {"this_property": ["Our DFT code, r²SCAN single point with density of states (5 atoms, 10×10×10 k-mesh, 18×18×18 k-mesh for the density of states): 30 s on 16 vCPUs (AMD EPYC)."]}}